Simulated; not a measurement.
{"material": "amorphous Ca₀.₆Hf₀.₄O₁.₄ on 4H-SiC", "family": "amorphous insulators on GaN and silicon carbide", "design": {"channel": "4H-SiC", "host": "Ca", "guest": "Hf", "share": 0.4, "nitrogen": 0}, "what": "one periodic stack of amorphous Ca₀.₆Hf₀.₄O₁.₄ and 4H-SiC(0001), with two interfaces", "formula": "Ca24Hf16C120H24O68Si120", "method": "Quenched from the melt with the learned potential PET-MAD, and partly relaxed in r²SCAN with the channel's inner planes held. The barriers use this stack's line-up, HSE06 edges for the channel, and dielectric-dependent PBE0 edges for the vibrating glass. The channel is two mirrored halves, whose backs are capped with hydrogen and face each other across a gap.", "check_against_measurements": {"summary": "Barriers for holes were compared with 18 photoemission values from three groups, mostly of simple oxides on GaN. A change of insulator within one group's values was 0.63 eV off, against 1.03 eV for predicting no change, but among the metal oxides alone it was hardly better than predicting no change. Barriers for electrons failed the same check (1.6 eV off, no better than no change), and oxynitrides, the interface's own dipole and the other properties are unchecked.", "properties": {"barrier for holes": {"bar": "missed, with an error in a change of 0.63 eV, where 0.5 was allowed and predicting no change gives 1.03", "least_change_taken_as_resolved": "0.65 eV"}}, "failed": {"barrier for electrons": "an error in a change of 1.63 eV, against a bar of 0.50 and 1.60 for predicting no change"}}, "known_limit": "Against 12 measured cases on GaN and SiC, ten of this method's conduction edges were within about 0.8 eV, as often high as low. MgO's was about 3 eV too low, and that of an oxide of Al and Ti 1.5 eV too high. So a change in the barrier for electrons between insulators was no better than predicting none.", "caveats": ["By our own rule, a cell is partly crystallised if its cations' strongest Bragg peak is over half a perfect crystal's. Glassy ones have 0.15 to 0.4 of it, and some lie between.", "The hybrid's gaps of these glasses can miss those of real films by about 2 eV either way. Silica's is 9.9 eV against a measured 8.9 (Afanas'ev and Stesmans, 2000), and MgO's barriers on GaN are 2.3 eV for holes and 0.1 for electrons, against a measured 1.2 and 2.8 (Supardan and colleagues, 2019)."], "quench_ps": 13.8, "partly_crystallised": false, "strongest_bragg_peak_of_the_cations": 0.329, "barriers_ev": {"electrons": -0.001, "holes": 2.822}, "r2scan_gap_at_one_k_point_ev": 2.098, "largest_force_left_ev_angstrom": 0.24, "structure_from_learned_potential": {"lattice_angstrom": [[9.228, 5.328, 0.0], [-9.228, 5.328, 0.0], [0.0, 0.0, 46.097]], "sites_fractional": [["Si", 0.0009, 0.4992, 0.5954], ["Si", 0.166, 0.8346, 0.5931], ["Si", 0.0001, 0.9972, 0.5954], ["Si", 0.1655, 0.3329, 0.5958], ["Si", 0.3331, 0.6709, 0.5953], ["Si", 0.3356, 0.1765, 0.5942], ["Si", 0.5027, 0.5086, 0.5944], ["Si", 0.6623, 0.8403, 0.5965], ["Si", 0.4988, 0.0055, 0.5947], ["Si", 0.6642, 0.3408, 0.5943], ["Si", 0.8397, 0.6679, 0.5943], ["Si", 0.8375, 0.169, 0.5952], ["C", 0.1663, 0.6669, 0.5811], ["C", 0.3331, 0.0051, 0.5813], ["C", 0.1652, 0.1672, 0.5812], ["C", 0.3328, 0.5035, 0.5819], ["C", 0.4978, 0.8374, 0.5811], ["C", 0.5005, 0.3406, 0.5799], ["C", 0.6716, 0.6748, 0.5824], ["C", 0.8328, 0.0004, 0.5819], ["C", 0.6678, 0.1714, 0.5822], ["C", 0.8352, 0.5005, 0.5809], ["C", 0.001, 0.8341, 0.58], ["C", 0.0012, 0.3353, 0.5812], ["Si", 0.1664, 0.6661, 0.54], ["Si", 0.3334, 0.001, 0.54], ["Si", 0.1661, 0.1667, 0.5403], ["Si", 0.3329, 0.5004, 0.5404], ["Si", 0.4997, 0.8339, 0.5401], ["Si", 0.4999, 0.3347, 0.5396], ["Si", 0.6679, 0.6687, 0.5406], ["Si", 0.8331, 0.9997, 0.5405], ["Si", 0.667, 0.1675, 0.5404], ["Si", 0.8338, 0.4998, 0.5399], ["Si", 1.0, 0.8335, 0.5396], ["Si", 0.0002, 0.3336, 0.5402], ["C", 0.1667, 0.5, 0.5263], ["C", 0.3333, 0.8333, 0.5263], ["C", 0.1667, 1.0, 0.5263], ["C", 0.3333, 0.3333, 0.5263], ["C", 0.5, 0.6667, 0.5263], ["C", 0.5, 0.1667, 0.5263], ["C", 0.6667, 0.5, 0.5263], ["C", 0.8333, 0.8333, 0.5263], ["C", 0.6667, 1.0, 0.5263], ["C", 0.8333, 0.3333, 0.5263], ["C", 0.0, 0.6667, 0.5263], ["C", 0.0, 0.1667, 0.5263], ["Si", 0.1667, 0.5, 0.4852], ["Si", 0.3333, 0.8333, 0.4852], ["Si", 0.1667, 1.0, 0.4852], ["Si", 0.3333, 0.3333, 0.4852], ["Si", 0.5, 0.6667, 0.4852], ["Si", 0.5, 0.1667, 0.4852], ["Si", 0.6667, 0.5, 0.4852], ["Si", 0.8333, 0.8333, 0.4852], ["Si", 0.6667, 1.0, 0.4852], ["Si", 0.8333, 0.3333, 0.4852], ["Si", 0.0, 0.6667, 0.4852], ["Si", 0.0, 0.1667, 0.4852], ["C", 0.1667, 0.6667, 0.4716], ["C", 0.3333, 0.0, 0.4716], ["C", 0.1667, 0.1667, 0.4716], ["C", 0.3333, 0.5, 0.4716], ["C", 0.5, 0.8333, 0.4716], ["C", 0.5, 0.3333, 0.4716], ["C", 0.6667, 0.6667, 0.4716], ["C", 0.8333, 0.0, 0.4716], ["C", 0.6667, 0.1667, 0.4716], ["C", 0.8333, 0.5, 0.4716], ["C", 0.0, 0.8333, 0.4716], ["C", 0.0, 0.3333, 0.4716], ["Si", 0.1667, 0.6667, 0.4306], ["Si", 0.3333, 0.0, 0.4306], ["Si", 0.1667, 0.1667, 0.4306], ["Si", 0.3333, 0.5, 0.4306], ["Si", 0.5, 0.8333, 0.4306], ["Si", 0.5, 0.3333, 0.4306], ["Si", 0.6667, 0.6667, 0.4306], ["Si", 0.8333, 0.0, 0.4306], ["Si", 0.6667, 0.1667, 0.4306], ["Si", 0.8333, 0.5, 0.4306], ["Si", 0.0, 0.8333, 0.4306], ["Si", 0.0, 0.3333, 0.4306], ["C", 1.0, 0.5, 0.4171], ["C", 0.1667, 0.8333, 0.4171], ["C", 0.0, 0.0, 0.4171], ["C", 0.1667, 0.3333, 0.4171], ["C", 0.3333, 0.6667, 0.4171], ["C", 0.3333, 0.1667, 0.4171], ["C", 0.5, 0.5, 0.4171], ["C", 0.6667, 0.8333, 0.4171], ["C", 0.5, 1.0, 0.4171], ["C", 0.6667, 0.3333, 0.4171], ["C", 0.8333, 0.6667, 0.4171], ["C", 0.8333, 0.1667, 0.4171], ["Si", 1.0, 0.5, 0.376], ["Si", 0.1667, 0.8333, 0.376], ["Si", 0.0, 0.0, 0.376], ["Si", 0.1667, 0.3333, 0.376], ["Si", 0.3333, 0.6667, 0.376], ["Si", 0.3333, 0.1667, 0.376], ["Si", 0.5, 0.5, 0.376], ["Si", 0.6667, 0.8333, 0.376], ["Si", 0.5, 1.0, 0.376], ["Si", 0.6667, 0.3333, 0.376], ["Si", 0.8333, 0.6667, 0.376], ["Si", 0.8333, 0.1667, 0.376], ["C", 0.1667, 0.6667, 0.3623], ["C", 0.3333, 0.0, 0.3623], ["C", 0.1667, 0.1667, 0.3623], ["C", 0.3333, 0.5, 0.3623], ["C", 0.5, 0.8333, 0.3623], ["C", 0.5, 0.3333, 0.3623], ["C", 0.6667, 0.6667, 0.3623], ["C", 0.8333, 0.0, 0.3623], ["C", 0.6667, 0.1667, 0.3623], ["C", 0.8333, 0.5, 0.3623], ["C", 0.0, 0.8333, 0.3623], ["C", 0.0, 0.3333, 0.3623], ["H", 0.1667, 0.6667, 0.3391], ["H", 0.3333, 0.0, 0.3391], ["H", 0.1667, 0.1667, 0.3391], ["H", 0.3333, 0.5, 0.3391], ["H", 0.5, 0.8333, 0.3391], ["H", 0.5, 0.3333, 0.3391], ["H", 0.6667, 0.6667, 0.3391], ["H", 0.8333, 0.0, 0.3391], ["H", 0.6667, 0.1667, 0.3391], ["H", 0.8333, 0.5, 0.3391], ["H", 0.0, 0.8333, 0.3391], ["H", 0.0, 0.3333, 0.3391], ["Si", 0.0029, 0.5025, 0.0022], ["Si", 0.1665, 0.834, 0.9996], ["Si", 0.9994, 0.0011, 0.9981], ["Si", 0.1688, 0.3354, 0.9997], ["Si", 0.3323, 0.6684, 0.9992], ["Si", 0.3338, 0.1683, 0.9991], ["Si", 0.5043, 0.5056, 0.0001], ["Si", 0.6675, 0.8371, 0.9993], ["Si", 0.4987, 0.0027, 0.9981], ["Si", 0.6702, 0.3382, 0.0014], ["Si", 0.838, 0.6702, 0.0007], ["Si", 0.8338, 0.1706, 0.9986], ["C", 0.1688, 0.6697, 0.0141], ["C", 0.3327, 0.0011, 0.0131], ["C", 0.1667, 0.1679, 0.0129], ["C", 0.3359, 0.5035, 0.0133], ["C", 0.4995, 0.8349, 0.0125], ["C", 0.5013, 0.3367, 0.0131], ["C", 0.6697, 0.6709, 0.0135], ["C", 0.8336, 0.0037, 0.0124], ["C", 0.6672, 0.1687, 0.0132], ["C", 0.8362, 0.5034, 0.0147], ["C", 0.0024, 0.8366, 0.0136], ["C", 0.001, 0.3338, 0.0135], ["Si", 0.1675, 0.6677, 0.0548], ["Si", 0.333, 0.0001, 0.0541], ["Si", 0.1664, 0.1665, 0.054], ["Si", 0.3339, 0.5008, 0.0544], ["Si", 0.4998, 0.8336, 0.054], ["Si", 0.4997, 0.3337, 0.0545], ["Si", 0.6671, 0.6676, 0.0545], ["Si", 0.8334, 0.0009, 0.0539], ["Si", 0.6667, 0.1665, 0.0543], ["Si", 0.8338, 0.5007, 0.0552], ["Si", 0.0009, 0.8344, 0.0544], ["Si", 0.9999, 0.3326, 0.0546], ["C", 0.1667, 0.5, 0.0682], ["C", 0.3333, 0.8333, 0.0682], ["C", 0.1667, 1.0, 0.0682], ["C", 0.3333, 0.3333, 0.0682], ["C", 0.5, 0.6667, 0.0682], ["C", 0.5, 0.1667, 0.0682], ["C", 0.6667, 0.5, 0.0682], ["C", 0.8333, 0.8333, 0.0682], ["C", 0.6667, 1.0, 0.0682], ["C", 0.8333, 0.3333, 0.0682], ["C", 0.0, 0.6667, 0.0682], ["C", 0.0, 0.1667, 0.0682], ["Si", 0.1667, 0.5, 0.1092], ["Si", 0.3333, 0.8333, 0.1092], ["Si", 0.1667, 1.0, 0.1092], ["Si", 0.3333, 0.3333, 0.1092], ["Si", 0.5, 0.6667, 0.1092], ["Si", 0.5, 0.1667, 0.1092], ["Si", 0.6667, 0.5, 0.1092], ["Si", 0.8333, 0.8333, 0.1092], ["Si", 0.6667, 1.0, 0.1092], ["Si", 0.8333, 0.3333, 0.1092], ["Si", 0.0, 0.6667, 0.1092], ["Si", 0.0, 0.1667, 0.1092], ["C", 0.1667, 0.6667, 0.1229], ["C", 0.3333, 0.0, 0.1229], ["C", 0.1667, 0.1667, 0.1229], ["C", 0.3333, 0.5, 0.1229], ["C", 0.5, 0.8333, 0.1229], ["C", 0.5, 0.3333, 0.1229], ["C", 0.6667, 0.6667, 0.1229], ["C", 0.8333, 0.0, 0.1229], ["C", 0.6667, 0.1667, 0.1229], ["C", 0.8333, 0.5, 0.1229], ["C", 0.0, 0.8333, 0.1229], ["C", 0.0, 0.3333, 0.1229], ["Si", 0.1667, 0.6667, 0.1639], ["Si", 0.3333, 0.0, 0.1639], ["Si", 0.1667, 0.1667, 0.1639], ["Si", 0.3333, 0.5, 0.1639], ["Si", 0.5, 0.8333, 0.1639], ["Si", 0.5, 0.3333, 0.1639], ["Si", 0.6667, 0.6667, 0.1639], ["Si", 0.8333, 0.0, 0.1639], ["Si", 0.6667, 0.1667, 0.1639], ["Si", 0.8333, 0.5, 0.1639], ["Si", 0.0, 0.8333, 0.1639], ["Si", 0.0, 0.3333, 0.1639], ["C", 1.0, 0.5, 0.1774], ["C", 0.1667, 0.8333, 0.1774], ["C", 0.0, 0.0, 0.1774], ["C", 0.1667, 0.3333, 0.1774], ["C", 0.3333, 0.6667, 0.1774], ["C", 0.3333, 0.1667, 0.1774], ["C", 0.5, 0.5, 0.1774], ["C", 0.6667, 0.8333, 0.1774], ["C", 0.5, 1.0, 0.1774], ["C", 0.6667, 0.3333, 0.1774], ["C", 0.8333, 0.6667, 0.1774], ["C", 0.8333, 0.1667, 0.1774], ["Si", 1.0, 0.5, 0.2185], ["Si", 0.1667, 0.8333, 0.2185], ["Si", 0.0, 0.0, 0.2185], ["Si", 0.1667, 0.3333, 0.2185], ["Si", 0.3333, 0.6667, 0.2185], ["Si", 0.3333, 0.1667, 0.2185], ["Si", 0.5, 0.5, 0.2185], ["Si", 0.6667, 0.8333, 0.2185], ["Si", 0.5, 1.0, 0.2185], ["Si", 0.6667, 0.3333, 0.2185], ["Si", 0.8333, 0.6667, 0.2185], ["Si", 0.8333, 0.1667, 0.2185], ["C", 0.1667, 0.6667, 0.2322], ["C", 0.3333, 0.0, 0.2322], ["C", 0.1667, 0.1667, 0.2322], ["C", 0.3333, 0.5, 0.2322], ["C", 0.5, 0.8333, 0.2322], ["C", 0.5, 0.3333, 0.2322], ["C", 0.6667, 0.6667, 0.2322], ["C", 0.8333, 0.0, 0.2322], ["C", 0.6667, 0.1667, 0.2322], ["C", 0.8333, 0.5, 0.2322], ["C", 0.0, 0.8333, 0.2322], ["C", 0.0, 0.3333, 0.2322], ["H", 0.1667, 0.6667, 0.2554], ["H", 0.3333, 0.0, 0.2554], ["H", 0.1667, 0.1667, 0.2554], ["H", 0.3333, 0.5, 0.2554], ["H", 0.5, 0.8333, 0.2554], ["H", 0.5, 0.3333, 0.2554], ["H", 0.6667, 0.6667, 0.2554], ["H", 0.8333, 0.0, 0.2554], ["H", 0.6667, 0.1667, 0.2554], ["H", 0.8333, 0.5, 0.2554], ["H", 0.0, 0.8333, 0.2554], ["H", 0.0, 0.3333, 0.2554], ["O", 0.5244, 0.6798, 0.9123], ["O", 0.56, 0.4063, 0.8595], ["Hf", 0.0742, 0.1445, 0.7856], ["Ca", 0.4866, 0.3723, 0.7675], ["Hf", 0.5364, 0.1356, 0.719], ["Hf", 0.025, 0.6725, 0.6563], ["O", 0.2528, 0.1695, 0.768], ["O", 0.0505, 0.5875, 0.6976], ["Ca", 0.6303, 0.9882, 0.9317], ["Ca", 0.3391, 0.15, 0.8144], ["Hf", 0.4964, 0.3708, 0.6578], ["O", 0.4445, 0.1946, 0.6875], ["O", 0.1807, 0.3493, 0.9644], ["O", 0.9637, 0.5167, 0.9136], ["O", 0.5124, 0.5229, 0.6298], ["O", 0.9415, 0.0291, 0.75], ["O", 0.221, 0.794, 0.9011], ["O", 0.3356, 0.6837, 0.6317], ["O", 0.0152, 0.3105, 0.7682], ["Ca", 0.6182, 0.8736, 0.7283], ["Ca", 0.261, 0.2345, 0.7169], ["O", 0.066, 0.7842, 0.848], ["O", 0.9453, 0.7606, 0.6847], ["Ca", 0.0112, 0.5628, 0.8659], ["Ca", 0.8199, 0.5651, 0.7189], ["Ca", 0.7496, 0.7465, 0.6576], ["O", 0.8455, 0.1686, 0.6304], ["O", 0.3131, 0.6557, 0.963], ["O", 0.5756, 0.2753, 0.8018], ["O", 0.8317, 0.1855, 0.9623], ["O", 0.5579, 0.8071, 0.7798], ["O", 0.0841, 0.3351, 0.7057], ["Ca", 0.3163, 0.3239, 0.8644], ["Hf", 0.8311, 0.35, 0.9396], ["Ca", 0.165, 0.0045, 0.9372], ["O", 0.1577, 0.3261, 0.6308], ["O", 0.6384, 0.3412, 0.7369], ["O", 0.7366, 0.726, 0.7333], ["Ca", 0.2218, 0.4895, 0.6641], ["Ca", 0.6911, 0.2, 0.6527], ["O", 0.1602, 0.8189, 0.9634], ["O", 0.6699, 0.8357, 0.9634], ["O", 0.8391, 0.6712, 0.9653], ["O", 0.1599, 0.8255, 0.6288], ["O", 0.2318, 0.5519, 0.9101], ["Hf", 0.2778, 0.8902, 0.8564], ["Hf", 0.3354, 0.4828, 0.9377], ["O", 0.3251, 0.0963, 0.863], ["O", 0.0435, 0.8034, 0.7413], ["Ca", 0.4106, 0.6196, 0.8091], ["O", 0.563, 0.5403, 0.7993], ["O", 0.2522, 0.6719, 0.8485], ["O", 0.6065, 0.0432, 0.6903], ["Hf", 0.1589, 0.4566, 0.741], ["Hf", 0.9411, 0.9006, 0.7169], ["O", 0.8456, 0.5676, 0.7884], ["Ca", 0.5112, 0.303, 0.9323], ["O", 0.8084, 0.8049, 0.8994], ["O", 0.0036, 0.5034, 0.9666], ["O", 0.2095, 0.6583, 0.752], ["Hf", 0.1482, 0.6593, 0.9357], ["Hf", 0.7201, 0.7077, 0.9378], ["Hf", 0.4661, 0.8464, 0.6595], ["O", 0.3112, 0.928, 0.8128], ["Ca", 0.9973, 0.1358, 0.6597], ["O", 0.3366, 0.1689, 0.964], ["O", 0.3376, 0.4543, 0.7463], ["O", 0.6517, 0.3514, 0.6297], ["Hf", 0.3826, 0.7043, 0.8823], ["Hf", 0.1914, 0.7783, 0.7207], ["O", 0.7592, 0.6805, 0.843], ["O", 0.0011, 0.9811, 0.6305], ["O", 0.0083, 0.5065, 0.6318], ["O", 0.6795, 0.2204, 0.9118], ["Ca", 0.068, 0.7802, 0.7942], ["O", 0.2776, 0.8349, 0.6791], ["O", 0.4982, 0.0046, 0.9634], ["O", 0.8178, 0.9619, 0.6945], ["O", 0.1854, 0.2479, 0.8216], ["O", 0.3501, 0.1984, 0.6294], ["O", 0.9957, 0.9929, 0.9632], ["O", 0.3574, 0.3994, 0.6822], ["Ca", 0.7819, 0.3247, 0.7772], ["O", 0.4959, 0.0094, 0.6308], ["O", 0.9807, 0.9485, 0.8047], ["O", 0.482, 0.9184, 0.8741], ["Ca", 0.5179, 0.5672, 0.7116], ["O", 0.4719, 0.7265, 0.6919], ["Hf", 0.6305, 0.6079, 0.8781], ["Ca", 0.8747, 0.1598, 0.7243], ["Ca", 0.4839, 0.9629, 0.7812], ["O", 0.6372, 0.8447, 0.6323], ["O", 0.8103, 0.3997, 0.8425], ["Ca", 0.6116, 0.2172, 0.8659], ["O", 0.6581, 0.5183, 0.6825], ["O", 0.5119, 0.5181, 0.9636], ["O", 0.3321, 0.3358, 0.912], ["O", 0.6653, 0.5259, 0.9143], ["O", 0.4497, 0.5905, 0.8581], ["O", 0.6856, 0.3542, 0.9657], ["O", 0.1096, 0.0517, 0.694], ["Ca", 0.7484, 0.767, 0.7829], ["Ca", 0.9427, 0.8917, 0.854], ["O", 0.8617, 0.6626, 0.6297], ["Hf", 0.7007, 0.4853, 0.822], ["Ca", 0.2379, 0.0169, 0.6593], ["O", 0.6728, 0.1091, 0.7495], ["O", 0.3716, 0.9652, 0.7375]]}, "structure_after_r2scan": {"lattice_angstrom": [[9.228, 5.328, 0.0], [-9.228, 5.328, 0.0], [0.0, 0.0, 46.097]], "sites_fractional": [["Si", 0.0004, 0.4968, 0.5948], ["Si", 0.1666, 0.8352, 0.592], ["Si", 0.9955, 0.9921, 0.5952], ["Si", 0.1649, 0.3293, 0.5955], ["Si", 0.3313, 0.6652, 0.5944], ["Si", 0.3348, 0.1721, 0.5947], ["Si", 0.5003, 0.5029, 0.5949], ["Si", 0.6622, 0.8362, 0.5956], ["Si", 0.4957, 0.9984, 0.5944], ["Si", 0.6659, 0.3361, 0.594], ["Si", 0.8394, 0.6661, 0.5941], ["Si", 0.8384, 0.1656, 0.5955], ["C", 0.1658, 0.6657, 0.5809], ["C", 0.3337, 0.0033, 0.5809], ["C", 0.1639, 0.163, 0.5815], ["C", 0.3322, 0.4991, 0.5815], ["C", 0.4969, 0.8328, 0.5809], ["C", 0.5006, 0.3369, 0.5804], ["C", 0.6698, 0.6701, 0.5827], ["C", 0.8311, 0.9976, 0.5813], ["C", 0.6669, 0.1662, 0.5825], ["C", 0.8347, 0.4985, 0.5808], ["C", 1.0, 0.8316, 0.5795], ["C", 0.0008, 0.3328, 0.5811], ["Si", 0.1663, 0.6659, 0.5398], ["Si", 0.3335, 0.001, 0.5398], ["Si", 0.1659, 0.1658, 0.5404], ["Si", 0.3328, 0.4995, 0.5402], ["Si", 0.4996, 0.8333, 0.5399], ["Si", 0.4998, 0.3341, 0.5398], ["Si", 0.6676, 0.6677, 0.5405], ["Si", 0.8328, 0.9994, 0.5403], ["Si", 0.6669, 0.1664, 0.5405], ["Si", 0.8338, 0.4997, 0.5398], ["Si", 0.9997, 0.8332, 0.5393], ["Si", 0.0001, 0.3332, 0.5402], ["C", 0.1667, 0.5, 0.5263], ["C", 0.3333, 0.8333, 0.5263], ["C", 0.1667, 1.0, 0.5263], ["C", 0.3333, 0.3333, 0.5263], ["C", 0.5, 0.6667, 0.5263], ["C", 0.5, 0.1667, 0.5263], ["C", 0.6667, 0.5, 0.5263], ["C", 0.8333, 0.8333, 0.5263], ["C", 0.6667, 1.0, 0.5263], ["C", 0.8333, 0.3333, 0.5263], ["C", 0.0, 0.6667, 0.5263], ["C", 0.0, 0.1667, 0.5263], ["Si", 0.1667, 0.5, 0.4852], ["Si", 0.3333, 0.8333, 0.4852], ["Si", 0.1667, 1.0, 0.4852], ["Si", 0.3333, 0.3333, 0.4852], ["Si", 0.5, 0.6667, 0.4852], ["Si", 0.5, 0.1667, 0.4852], ["Si", 0.6667, 0.5, 0.4852], ["Si", 0.8333, 0.8333, 0.4852], ["Si", 0.6667, 1.0, 0.4852], ["Si", 0.8333, 0.3333, 0.4852], ["Si", 0.0, 0.6667, 0.4852], ["Si", 0.0, 0.1667, 0.4852], ["C", 0.1667, 0.6667, 0.4716], ["C", 0.3333, 0.0, 0.4716], ["C", 0.1667, 0.1667, 0.4716], ["C", 0.3333, 0.5, 0.4716], ["C", 0.5, 0.8333, 0.4716], ["C", 0.5, 0.3333, 0.4716], ["C", 0.6667, 0.6667, 0.4716], ["C", 0.8333, 0.0, 0.4716], ["C", 0.6667, 0.1667, 0.4716], ["C", 0.8333, 0.5, 0.4716], ["C", 0.0, 0.8333, 0.4716], ["C", 0.0, 0.3333, 0.4716], ["Si", 0.1667, 0.6667, 0.4306], ["Si", 0.3333, 0.0, 0.4306], ["Si", 0.1667, 0.1667, 0.4306], ["Si", 0.3333, 0.5, 0.4306], ["Si", 0.5, 0.8333, 0.4306], ["Si", 0.5, 0.3333, 0.4306], ["Si", 0.6667, 0.6667, 0.4306], ["Si", 0.8333, 0.0, 0.4306], ["Si", 0.6667, 0.1667, 0.4306], ["Si", 0.8333, 0.5, 0.4306], ["Si", 0.0, 0.8333, 0.4306], ["Si", 0.0, 0.3333, 0.4306], ["C", 1.0, 0.5, 0.4171], ["C", 0.1667, 0.8333, 0.4171], ["C", 0.0, 0.0, 0.4171], ["C", 0.1667, 0.3333, 0.4171], ["C", 0.3333, 0.6667, 0.4171], ["C", 0.3333, 0.1667, 0.4171], ["C", 0.5, 0.5, 0.4171], ["C", 0.6667, 0.8333, 0.4171], ["C", 0.5, 1.0, 0.4171], ["C", 0.6667, 0.3333, 0.4171], ["C", 0.8333, 0.6667, 0.4171], ["C", 0.8333, 0.1667, 0.4171], ["Si", 1.0, 0.5, 0.376], ["Si", 0.1667, 0.8333, 0.376], ["Si", 0.0, 0.0, 0.376], ["Si", 0.1667, 0.3333, 0.376], ["Si", 0.3333, 0.6667, 0.376], ["Si", 0.3333, 0.1667, 0.376], ["Si", 0.5, 0.5, 0.376], ["Si", 0.6667, 0.8333, 0.376], ["Si", 0.5, 1.0, 0.376], ["Si", 0.6667, 0.3333, 0.376], ["Si", 0.8333, 0.6667, 0.376], ["Si", 0.8333, 0.1667, 0.376], ["C", 0.1667, 0.6667, 0.3623], ["C", 0.3333, 0.0, 0.3623], ["C", 0.1667, 0.1667, 0.3623], ["C", 0.3333, 0.5, 0.3623], ["C", 0.5, 0.8333, 0.3623], ["C", 0.5, 0.3333, 0.3623], ["C", 0.6667, 0.6667, 0.3623], ["C", 0.8333, 0.0, 0.3623], ["C", 0.6667, 0.1667, 0.3623], ["C", 0.8333, 0.5, 0.3623], ["C", 0.0, 0.8333, 0.3623], ["C", 0.0, 0.3333, 0.3623], ["H", 0.1667, 0.6667, 0.3391], ["H", 0.3333, 0.0, 0.3391], ["H", 0.1667, 0.1667, 0.3391], ["H", 0.3333, 0.5, 0.3391], ["H", 0.5, 0.8333, 0.3391], ["H", 0.5, 0.3333, 0.3391], ["H", 0.6667, 0.6667, 0.3391], ["H", 0.8333, 0.0, 0.3391], ["H", 0.6667, 0.1667, 0.3391], ["H", 0.8333, 0.5, 0.3391], ["H", 0.0, 0.8333, 0.3391], ["H", 0.0, 0.3333, 0.3391], ["Si", 0.0016, 0.4997, 0.0023], ["Si", 0.1655, 0.8308, 0.9993], ["Si", 0.9981, 0.9988, 0.9984], ["Si", 0.1666, 0.3315, 0.0001], ["Si", 0.3312, 0.6646, 0.9991], ["Si", 0.3318, 0.1651, 0.9997], ["Si", 0.5025, 0.5021, 0.0004], ["Si", 0.6666, 0.8339, 0.9993], ["Si", 0.4977, 0.0008, 0.9982], ["Si", 0.6686, 0.3353, 0.0015], ["Si", 0.8366, 0.6675, 0.0008], ["Si", 0.8329, 0.1687, 0.999], ["C", 0.168, 0.667, 0.0138], ["C", 0.3315, 0.9982, 0.013], ["C", 0.1653, 0.1653, 0.0133], ["C", 0.3344, 0.5003, 0.0133], ["C", 0.4986, 0.8325, 0.0121], ["C", 0.5001, 0.334, 0.0132], ["C", 0.6684, 0.6681, 0.0135], ["C", 0.8323, 0.0014, 0.0124], ["C", 0.6661, 0.1666, 0.0133], ["C", 0.8349, 0.5008, 0.0146], ["C", 0.0015, 0.8341, 0.0134], ["C", 0.0001, 0.3318, 0.0137], ["Si", 0.1674, 0.6673, 0.0547], ["Si", 0.3326, 0.9993, 0.0541], ["Si", 0.166, 0.1659, 0.0542], ["Si", 0.3337, 0.5003, 0.0544], ["Si", 0.4995, 0.8331, 0.0538], ["Si", 0.4997, 0.3332, 0.0545], ["Si", 0.6669, 0.6671, 0.0546], ["Si", 0.8331, 0.0005, 0.0539], ["Si", 0.6664, 0.1661, 0.0543], ["Si", 0.8336, 0.5003, 0.0551], ["Si", 0.0008, 0.8339, 0.0543], ["Si", 0.9996, 0.3322, 0.0546], ["C", 0.1667, 0.5, 0.0682], ["C", 0.3333, 0.8333, 0.0682], ["C", 0.1667, 1.0, 0.0682], ["C", 0.3333, 0.3333, 0.0682], ["C", 0.5, 0.6667, 0.0682], ["C", 0.5, 0.1667, 0.0682], ["C", 0.6667, 0.5, 0.0682], ["C", 0.8333, 0.8333, 0.0682], ["C", 0.6667, 1.0, 0.0682], ["C", 0.8333, 0.3333, 0.0682], ["C", 0.0, 0.6667, 0.0682], ["C", 0.0, 0.1667, 0.0682], ["Si", 0.1667, 0.5, 0.1092], ["Si", 0.3333, 0.8333, 0.1092], ["Si", 0.1667, 1.0, 0.1092], ["Si", 0.3333, 0.3333, 0.1092], ["Si", 0.5, 0.6667, 0.1092], ["Si", 0.5, 0.1667, 0.1092], ["Si", 0.6667, 0.5, 0.1092], ["Si", 0.8333, 0.8333, 0.1092], ["Si", 0.6667, 1.0, 0.1092], ["Si", 0.8333, 0.3333, 0.1092], ["Si", 0.0, 0.6667, 0.1092], ["Si", 0.0, 0.1667, 0.1092], ["C", 0.1667, 0.6667, 0.1229], ["C", 0.3333, 0.0, 0.1229], ["C", 0.1667, 0.1667, 0.1229], ["C", 0.3333, 0.5, 0.1229], ["C", 0.5, 0.8333, 0.1229], ["C", 0.5, 0.3333, 0.1229], ["C", 0.6667, 0.6667, 0.1229], ["C", 0.8333, 0.0, 0.1229], ["C", 0.6667, 0.1667, 0.1229], ["C", 0.8333, 0.5, 0.1229], ["C", 0.0, 0.8333, 0.1229], ["C", 0.0, 0.3333, 0.1229], ["Si", 0.1667, 0.6667, 0.1639], ["Si", 0.3333, 0.0, 0.1639], ["Si", 0.1667, 0.1667, 0.1639], ["Si", 0.3333, 0.5, 0.1639], ["Si", 0.5, 0.8333, 0.1639], ["Si", 0.5, 0.3333, 0.1639], ["Si", 0.6667, 0.6667, 0.1639], ["Si", 0.8333, 0.0, 0.1639], ["Si", 0.6667, 0.1667, 0.1639], ["Si", 0.8333, 0.5, 0.1639], ["Si", 0.0, 0.8333, 0.1639], ["Si", 0.0, 0.3333, 0.1639], ["C", 1.0, 0.5, 0.1774], ["C", 0.1667, 0.8333, 0.1774], ["C", 0.0, 0.0, 0.1774], ["C", 0.1667, 0.3333, 0.1774], ["C", 0.3333, 0.6667, 0.1774], ["C", 0.3333, 0.1667, 0.1774], ["C", 0.5, 0.5, 0.1774], ["C", 0.6667, 0.8333, 0.1774], ["C", 0.5, 1.0, 0.1774], ["C", 0.6667, 0.3333, 0.1774], ["C", 0.8333, 0.6667, 0.1774], ["C", 0.8333, 0.1667, 0.1774], ["Si", 1.0, 0.5, 0.2185], ["Si", 0.1667, 0.8333, 0.2185], ["Si", 0.0, 0.0, 0.2185], ["Si", 0.1667, 0.3333, 0.2185], ["Si", 0.3333, 0.6667, 0.2185], ["Si", 0.3333, 0.1667, 0.2185], ["Si", 0.5, 0.5, 0.2185], ["Si", 0.6667, 0.8333, 0.2185], ["Si", 0.5, 1.0, 0.2185], ["Si", 0.6667, 0.3333, 0.2185], ["Si", 0.8333, 0.6667, 0.2185], ["Si", 0.8333, 0.1667, 0.2185], ["C", 0.1667, 0.6667, 0.2322], ["C", 0.3333, 0.0, 0.2322], ["C", 0.1667, 0.1667, 0.2322], ["C", 0.3333, 0.5, 0.2322], ["C", 0.5, 0.8333, 0.2322], ["C", 0.5, 0.3333, 0.2322], ["C", 0.6667, 0.6667, 0.2322], ["C", 0.8333, 0.0, 0.2322], ["C", 0.6667, 0.1667, 0.2322], ["C", 0.8333, 0.5, 0.2322], ["C", 0.0, 0.8333, 0.2322], ["C", 0.0, 0.3333, 0.2322], ["H", 0.1667, 0.6667, 0.2554], ["H", 0.3333, 0.0, 0.2554], ["H", 0.1667, 0.1667, 0.2554], ["H", 0.3333, 0.5, 0.2554], ["H", 0.5, 0.8333, 0.2554], ["H", 0.5, 0.3333, 0.2554], ["H", 0.6667, 0.6667, 0.2554], ["H", 0.8333, 0.0, 0.2554], ["H", 0.6667, 0.1667, 0.2554], ["H", 0.8333, 0.5, 0.2554], ["H", 0.0, 0.8333, 0.2554], ["H", 0.0, 0.3333, 0.2554], ["O", 0.5164, 0.6572, 0.9124], ["O", 0.5634, 0.3863, 0.8604], ["Hf", 0.0718, 0.1338, 0.7878], ["Ca", 0.4791, 0.3532, 0.7682], ["Hf", 0.5422, 0.1181, 0.7185], ["Hf", 0.034, 0.6759, 0.6527], ["O", 0.2528, 0.1595, 0.7715], ["O", 0.0339, 0.5348, 0.7187], ["Ca", 0.6393, 0.99, 0.9339], ["Ca", 0.3385, 0.1263, 0.8145], ["Hf", 0.5178, 0.3661, 0.6577], ["O", 0.5039, 0.1904, 0.681], ["O", 0.1749, 0.3397, 0.9647], ["O", 0.9636, 0.5148, 0.9134], ["O", 0.5034, 0.5095, 0.6306], ["O", 0.9862, 0.0429, 0.7463], ["O", 0.2331, 0.7797, 0.9003], ["O", 0.3327, 0.6696, 0.6305], ["O", 0.016, 0.301, 0.7687], ["Ca", 0.6221, 0.8512, 0.7258], ["Ca", 0.2311, 0.213, 0.7211], ["O", 0.0667, 0.7719, 0.8491], ["O", 0.9701, 0.728, 0.69], ["Ca", 0.0098, 0.5438, 0.8657], ["Ca", 0.8207, 0.5475, 0.7237], ["Ca", 0.7522, 0.7472, 0.6587], ["O", 0.8494, 0.1631, 0.6307], ["O", 0.3119, 0.6472, 0.9628], ["O", 0.5714, 0.2583, 0.802], ["O", 0.8304, 0.1841, 0.9626], ["O", 0.5592, 0.7856, 0.78], ["O", 0.0978, 0.3226, 0.7061], ["Ca", 0.3194, 0.3007, 0.8654], ["Hf", 0.8304, 0.3494, 0.9398], ["Ca", 0.1605, 0.0038, 0.9379], ["O", 0.1601, 0.3215, 0.6305], ["O", 0.6291, 0.319, 0.7374], ["O", 0.7443, 0.7188, 0.7336], ["Ca", 0.269, 0.4795, 0.6633], ["Ca", 0.6796, 0.1743, 0.6525], ["O", 0.1599, 0.8146, 0.9629], ["O", 0.6679, 0.8284, 0.9633], ["O", 0.8362, 0.6658, 0.9653], ["O", 0.1643, 0.8362, 0.628], ["O", 0.2248, 0.5326, 0.9105], ["Hf", 0.2818, 0.8707, 0.8561], ["Hf", 0.329, 0.4644, 0.9379], ["O", 0.3406, 0.0801, 0.8627], ["O", 0.0453, 0.7946, 0.7457], ["Ca", 0.4075, 0.6021, 0.8106], ["O", 0.5538, 0.5165, 0.8008], ["O", 0.2502, 0.6498, 0.8479], ["O", 0.5889, 0.9973, 0.6892], ["Hf", 0.154, 0.4564, 0.741], ["Hf", 0.9548, 0.8872, 0.7174], ["O", 0.8349, 0.5478, 0.7874], ["Ca", 0.5063, 0.2796, 0.9324], ["O", 0.799, 0.7857, 0.8991], ["O", 0.0023, 0.4986, 0.9665], ["O", 0.2602, 0.6795, 0.7514], ["Hf", 0.1498, 0.6519, 0.9362], ["Hf", 0.7095, 0.6913, 0.9385], ["Hf", 0.471, 0.8257, 0.6584], ["O", 0.303, 0.9024, 0.8117], ["Ca", 0.0113, 0.1316, 0.6591], ["O", 0.3326, 0.1645, 0.9646], ["O", 0.3334, 0.4431, 0.7461], ["O", 0.6621, 0.344, 0.6295], ["Hf", 0.379, 0.6845, 0.883], ["Hf", 0.1759, 0.7555, 0.7214], ["O", 0.7587, 0.6598, 0.8432], ["O", 0.9792, 0.9653, 0.6299], ["O", 0.0073, 0.5046, 0.6312], ["O", 0.6835, 0.2115, 0.9116], ["Ca", 0.0548, 0.7652, 0.7964], ["O", 0.2504, 0.7752, 0.6783], ["O", 0.498, 0.0049, 0.9633], ["O", 0.8321, 0.9508, 0.6947], ["O", 0.1772, 0.2185, 0.8248], ["O", 0.3511, 0.1896, 0.63], ["O", 0.9936, 0.9907, 0.9635], ["O", 0.3675, 0.3598, 0.6849], ["Ca", 0.7741, 0.2992, 0.7781], ["O", 0.4843, 0.9898, 0.6308], ["O", 0.9645, 0.9321, 0.8044], ["O", 0.4853, 0.8972, 0.8715], ["Ca", 0.5214, 0.5407, 0.7132], ["O", 0.4878, 0.6949, 0.6872], ["Hf", 0.6282, 0.5884, 0.8788], ["Ca", 0.8861, 0.1511, 0.7243], ["Ca", 0.4403, 0.8998, 0.7755], ["O", 0.637, 0.8365, 0.6317], ["O", 0.812, 0.3773, 0.8403], ["Ca", 0.6118, 0.1933, 0.8656], ["O", 0.6712, 0.5189, 0.6826], ["O", 0.5092, 0.5131, 0.9638], ["O", 0.323, 0.3121, 0.9128], ["O", 0.6586, 0.5069, 0.9153], ["O", 0.4447, 0.5659, 0.8589], ["O", 0.6828, 0.3494, 0.9656], ["O", 0.1265, 0.0242, 0.6932], ["Ca", 0.7387, 0.7391, 0.7843], ["Ca", 0.9348, 0.8723, 0.8552], ["O", 0.8653, 0.6653, 0.6298], ["Hf", 0.6955, 0.4623, 0.8225], ["Ca", 0.2826, 0.0143, 0.6613], ["O", 0.6702, 0.0822, 0.7469], ["O", 0.3578, 0.9637, 0.7326]]}, "definitions": "The barrier for holes is the channel's valence edge less the insulator's, and that for electrons is the insulator's conduction edge less the channel's. By our own rule, the glass's valence edge passes over one filled level for every 20 anions, which in oxides usually puts it 0.2 to 0.7 eV under the highest, and with nitrogen can put it further. Its conduction edge passes over up to as many empty levels that are spread over fewer than ten atoms.", "run_times": ["r²SCAN and HSE06 on the channel's crystal (8 atoms): 8 s on 16 vCPUs (Intel Xeon).", "melt, quench and vibrations of the glass with PET-MAD, 6 runs (108 atoms): 1,564 to 2,542 s each on 4 vCPUs (AMD EPYC).", "r²SCAN relaxation of the glass in the DFT code, 6 runs (108 atoms): 190 to 633 s each on 16 vCPUs (AMD EPYC, Intel Xeon).", "levels of the glass in the DFT code, once with HSE06 and twice with dielectric-dependent PBE0, 6 runs (108 atoms): 453 to 905 s each on 16 vCPUs (AMD EPYC, Intel Xeon).", "melt and quench of the insulator on the channel with PET-MAD, 10 runs (276 atoms): 727 to 1,948 s each on 16 vCPUs (AMD EPYC, Intel Xeon).", "r²SCAN relaxation of the stack in the DFT code, 10 runs (372 atoms): 219 to 561 s each on 16 vCPUs (AMD EPYC, Intel Xeon)."]}